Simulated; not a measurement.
{"formula": "CaMgAuGa", "space_group": "Cmc2_1", "property": "electric field gradients and quadrupole couplings", "method": {"name": "r²SCAN", "program": "dft", "known_error": "These runs use's own PAW data, which differ from the ground state's."}, "notes": ["The gradients are for atoms at rest. Vzz is the tensor's principal value of largest size. A coupling is the size of eQVzz/h, for the isotope's tabulated quadrupole moment Q (Stone, IAEA, INDC(NDS)-0833, 2021).", "Spin–orbit coupling is left out, which can move the gradients at and beside Au. In our tests it moved some heavy elements' by next to nothing, and Bi's in Bi₂Se₃ by over half."], "caution": "Some of these results are doubtful; see the notes after them.", "structure": {"cell": {"a": 4.444, "b": 10.262, "c": 7.5}, "sites": [["Ca", "4a", 0, 0.0691, 0], ["Mg", "4a", 0, 0.3559, 0.1814], ["Au", "4a", 0, 0.2182, 0.4895], ["Ga", "4a", 0, 0.3544, 0.794]], "relaxed_in": "r²SCAN", "starting_structure": "a calculated one from the Open Quantum Materials Database"}, "values": {"sites": {"Ca": {"Vzz_1e21_V_per_m2": 2.63, "asymmetry": 0.6, "isotope": "43Ca", "quadrupole_coupling_size_MHz": 2.59, "highest_NQR_line_MHz": 0.535}, "Mg": {"Vzz_1e21_V_per_m2": 1.0, "asymmetry": 0.42, "isotope": "25Mg", "quadrupole_coupling_size_MHz": 4.8, "highest_NQR_line_MHz": 1.39}, "Au": {"Vzz_1e21_V_per_m2": 23.5, "asymmetry": 0.14, "Vzz_axis": "at 78° to its shortest bond (to Ga)", "isotope": "197Au", "quadrupole_coupling_size_MHz": 311, "highest_NQR_line_MHz": 156}, "Ga": {"Vzz_1e21_V_per_m2": -2.8, "asymmetry": 0.76, "isotope": "69Ga", "quadrupole_coupling_size_MHz": 11.6, "highest_NQR_line_MHz": 6.32}}}, "ground_state": {"method": "r²SCAN", "program": "dft", "energy_above_hull_meV_per_atom": 49, "magnetic_order": "none"}, "notes_on_the_results": {"notes": ["Among the atoms of Au, Vzz lies along 2 different directions.", "By Löwdin's projections in the DFT code, Au's d orbitals hold 9.66 electrons, and dxy + dx²−y² − (dxz + dyz)/2 − dz² is −0.03, with z along the axis of Vzz. These counts move charge from anions to cations, so they compare only between sites with like neighbours, and to about 0.03 electron. A positive imbalance makes Vzz more positive, but uneven p orbitals, which aren't counted, often outweigh it.", "The gradient at Au is less sure than the known error says. Those of linear gold(I) were 11 to 38% too small, and those of square-planar gold(III) up to 1.9 mm/s off, most of all where the measured one is near zero.", "At Ca, Mg and Ga, a coarser mesh of k-points may change the gradient by up to a quarter, or by 0.04 × 10²¹ V/m² where it is small."]}, "run_times": {"this_property": ["r²SCAN single point with electric field gradients (8 atoms, 2,240 k-points): 1.9 min on 4 vCPUs (Intel Xeon).", "r²SCAN single point with electric field gradients on a coarser k-mesh as a check (8 atoms, 1,344 k-points): 2.3 min on 4 vCPUs (Intel Xeon).", "r²SCAN single point (8 atoms, 540 k-points): 49 s on 4 vCPUs (AMD EPYC).", "Together these used 20 vCPU-minutes."]}}